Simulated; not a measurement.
{"formula": "Eu2Cu5Al5", "space_group": "Pmmm", "property": "Mössbauer parameters", "of": {"nucleus": "151Eu"}, "method": {"name": "r²SCAN", "program": "dft", "known_error": "In our tests its isomer shifts missed 26 measured ones by 1.3 mm/s on average, of a range of 14."}, "notes": ["The parameters are for atoms at rest. Velocities are for the γ ray of 21.54 keV. The coupling is eQVzz, for the ground level's tabulated quadrupole moment Q of +903 mb (Stone, IAEA, INDC(NDS)-0833, 2021). A site's number counts its element's sites in the structure's order.", "The isomer shift is against EuF₃, from the density at the nucleus by a straight line that is fitted to the measured shifts of 26 sites. It spreads the shifts of Eu(II) about half as widely again as they are measured. For Eu(III) it has held only in oxides and a fluoride. Beside Cl and Br, r²SCAN left that ion partly divalent, and its shift 4 mm/s too low. We haven't compared this nucleus's calculated couplings with measured ones.", "Spin–orbit coupling is left out, which can move the gradients at and beside Eu. In our tests it moved some heavy elements' by next to nothing, and Bi's in Bi₂Se₃ by over half.", "The gradients are those of the magnetic state, whose order, uneven filling of the orbitals or slight distortion can give a site a gradient or an asymmetry that the structure's symmetry forbids.", "In a metal, Eu that is really trivalent or of intermediate valence can come out too nearly divalent, with a shift that is several mm/s too low.", "The remaining notes are on the crystal's structure and ground state.", "r²SCAN puts Eu's filled 4f levels too high, which narrows the gap of a compound of divalent Eu or closes it, and its volume can be 5% too small. It also binds trivalent Eu too weakly, by about 0.6 eV for each Eu atom beyond its usual error, in our test against measurement.", "r²SCAN can choose the wrong magnetic order in a metal."], "values": {"sites": {"Eu1": {"isomer_shift_mm_per_s": -6.8, "quadrupole_coupling_mm_per_s": 8.39, "Vzz_1e21_V_per_m2": 6.67, "asymmetry": 0.05, "Vzz_axis": "along a"}, "Eu2": {"isomer_shift_mm_per_s": -6.2, "quadrupole_coupling_mm_per_s": 6.9, "Vzz_1e21_V_per_m2": 5.49, "asymmetry": 0.08, "Vzz_axis": "along a"}}, "mean_isomer_shift_mm_per_s": -6.5}, "structure": {"cell": {"a": 4.117, "b": 5.361, "c": 9.131}, "sites": [["Eu", "1a", 0, 0, 0], ["Eu", "1g", 0, 0.5, 0.5], ["Cu", "1d", 0.5, 0, 0.5], ["Cu", "2q", 0, 0, 0.3376], ["Cu", "2r", 0, 0.5, 0.1668], ["Al", "1f", 0.5, 0.5, 0], ["Al", "4v", 0.5, 0.249, 0.2602]], "relaxed_in": "r²SCAN", "starting_structure": "a guess, made by putting other elements into another crystal's structure, and relaxing or resizing it with learned potentials"}, "ground_state": {"method": "r²SCAN", "program": "dft", "energy_above_hull_meV_per_atom": 0, "magnetic_order": "antiferromagnetic"}, "notes_on_the_results": {"notes": ["No hyperfine field is given, since in our tests at Eu and Gd its contact part was 3 to 8 times the whole measured field."]}, "run_times": {"this_property": ["r²SCAN single point with electric field gradients, 2 runs (24 atoms, spin-polarised): 73 s (224 k-points) and 2.0 min (480 k-points) on 16 vCPUs (Intel Xeon)."]}}